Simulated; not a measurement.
{"formula": "La3RuAg", "space_group": "Pnma", "property": "orbital make-up of the electronic states", "method": {"name": "r²SCAN, with Löwdin's projections of the states", "program": "our DFT code", "known_error": "In our tests on 61 crystals, our DFT code and VASP agreed within 0.05 eV on a centre and 1 point on a share nine times in ten, but another choice of orbitals often changes a share by 10 to 60% of itself, and typically moves a centre by 0.1 eV, or by 0.3 for an early metal's d and 0.7 for a metal's p."}, "notes": ["Our DFT code projects the states on free atoms' orbitals, made orthogonal by Löwdin's method, and our own script averages over energy, so counts and shares are approximate.", "A shell's centre is the mean energy of the middle 80% of its filled states, over all its element's atoms, and its marks are the means around their 10% and 90% points. Its count includes its share of the bonds, so a formally empty shell has one too.", "Energies are from the Fermi level, and states are counted down to −12 eV, or −17 for La 5d. A shell may have gaps between its marks, so its centre is a mean and needn't be a level. Weight in a distant band can pull a mark far out, and the centre too.", "Densities of states are of both spins, and are converged to about 5%, except beside narrow peaks and in dips. Those at the Fermi level are averaged over about 0.1 eV, so beside a steep edge they take in its tail.", "The rest of the states lies in shells that aren't named, such as most elements' outer s, or in no orbital, as between the atoms. Most metals' empty p shells aren't projected on, so their neighbours' counts and shares take in part of that weight.", "The d shell of La is wide enough to take in part of the neighbours' states, so its weight in the filled states and at the Fermi level can be too high.", "The f shell of La is empty in the free atom, so its count is mixed in from other states, and its weight in the filled states and at the Fermi level depends much on the projection."], "structure": {"cell": {"a": 8.893, "b": 4.469, "c": 14.938}, "sites": [["La", "4c", 0.0023, 0.25, 0.1108], ["La", "4c", 0.1502, 0.25, 0.5241], ["La", "4c", 0.3229, 0.25, 0.7987], ["Ru", "4c", 0.2006, 0.25, 0.9478], ["Ag", "4c", 0.3886, 0.25, 0.1777]], "relaxed_in": "r²SCAN", "starting_structure": "a calculated one from the Alexandria database"}, "values": {"filled_shells": {"La 5d": {"electrons_per_atom": 2.1, "centre_eV": -1.76, "lower_mark_eV": -3.5, "upper_mark_eV": -0.3}, "La 4f": {"electrons_per_atom": 0.2, "centre_eV": -1.87, "lower_mark_eV": -3.2, "upper_mark_eV": -0.3}, "Ru 4d": {"electrons_per_atom": 7.3, "centre_eV": -2.34, "lower_mark_eV": -2.9, "upper_mark_eV": -1.7}, "Ag 4d": {"electrons_per_atom": 9.7, "centre_eV": -5.1, "lower_mark_eV": -5.2, "upper_mark_eV": -5.0}}, "states_at_the_fermi_level_per_eV_per_atom": 0.81, "mean_states_per_eV_per_atom_in_ranges_from_the_fermi_level": {"−1.5 to 0 eV": 0.59, "−0.3 to 0 eV": 0.74, "0 to 0.3 eV": 1.05, "0 to 1.5 eV": 1.28}, "shares_at_the_fermi_level_percent": {"La 5d": 68, "La 4f": 6, "Ru 4d": 5, "Ag 4d": 1, "the rest": 20}, "states_at_the_fermi_level_per_eV_per_atom_of_its_element": {"La 5d": 0.91, "La 4f": 0.084, "Ru 4d": 0.2, "Ag 4d": 0.037}}, "ground_state": {"method": "r²SCAN", "program": "our DFT code", "energy_above_hull_meV_per_atom": 0, "magnetic_order": "none"}, "notes_on_the_results": {"notes": ["Within 1.5 eV of the Fermi level the density of states, per eV and atom and averaged over about 0.1 eV, is highest (1.60) at +1.00 eV. Within 1.5 eV of the Fermi level it is lowest (0.28) at −1.25 eV."]}, "run_times": {"this_property": ["Our DFT code, r²SCAN single point with density of states (20 atoms, 96 k-points, 600-point k-mesh for the density of states): 73 s on 16 vCPUs (AMD EPYC)."]}}